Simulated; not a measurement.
{"formula": "CaZn2Ga3", "space_group": "P6/mmm", "property": "plasma frequency and Fermi velocity", "method": {"name": "r²SCAN", "program": "The DFT code and BoltzTraP2 26.3.1", "known_error": "In our tests on 28 metals, its plasma frequencies missed the measured ones by 13% in the median and were mostly too high, most of all in the magnets Fe and FeSn, at 1.7 and 2.6 times the measured."}, "notes": ["BoltzTraP2 interpolated the bands from 171 irreducible k-points. The sums over the Fermi surface are at 300 K, without spin–orbit coupling. The plasma frequency is Drude's, unscreened. All electrons are taken to have one mean free path λ, which isn't calculated. Correlations that make electrons heavier are left out."], "structure": {"cell": {"a": 5.595, "c": 4.123}, "sites": [["Ca", "1a", 0, 0, 0], ["Zn", "2c", "1/3", "2/3", 0], ["Ga", "3g", 0.5, 0, 0.5]], "relaxed_in": "r²SCAN", "starting_structure": "a calculated one from the Alexandria database"}, "values": {"plasma_frequency_eV": 7.58, "rms_fermi_velocity_1e5_m_per_s": 11.5, "resistivity_times_mean_free_path_1e-16_ohm_m2": 10.2, "lowest_plasma_frequency_eV": 7.57, "highest_plasma_frequency_eV": 7.59, "resistivity_times_mean_free_path_along_best_axis_1e-16_ohm_m2": 10.2, "resistivity_times_mean_free_path_along_worst_axis_1e-16_ohm_m2": 10.4}, "ground_state": {"method": "r²SCAN", "program": "dft", "energy_above_hull_meV_per_atom": 135, "magnetic_order": "none"}, "notes_on_the_results": {"notes": ["The plasma frequency is 7.57 eV in the ab plane and 7.59 along c, with a root mean square of 7.58. On their own k-mesh, these sums have 0.31 states per eV and atom at the Fermi level.", "The resistivity times λ is 10.2 × 10⁻¹⁶ Ω m² in the ab plane and 10.4 along c, with a harmonic mean of 10.2."]}, "run_times": {"this_property": ["r²SCAN single point with band energies, 3 runs (6 atoms, 490 k-points): from 23 s (bands at 72 k-points) to 32 s (bands at 320 k-points) on 4 vCPUs (Intel Xeon), summing to 79 s.", "BoltzTraP2, band interpolation and Boltzmann transport, 2 runs (6 atoms, 5 bands): 12 s (171 irreducible k-points) and 13 s (72 irreducible k-points) on 4 vCPUs (AMD EPYC).", "Together these used 6.9 vCPU-minutes."]}}